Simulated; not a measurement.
{"material": "amorphous B₁O₀.₆N₀.₆ on monolayer WS₂", "family": "amorphous insulators on monolayer channels", "design": {"channel": "WS2", "host": "B", "guest": null, "share": 0.3, "nitrogen": 0.5}, "what": "one periodic stack of amorphous B₁O₀.₆N₀.₆ and monolayer WS₂, with two interfaces", "formula": "W12B74H8N46O46S24", "method": "A stack is periodic, with one perfect trigonal prismatic sheet of 12 formula units between the two faces of a film of the insulator. The film was melted and quenched alone by the learned potential PET-MAD, with every mass set to 25 u, and four hydrogens on each face, which extra anions balance (two H₂O in an oxide). Restraints kept it within 21 Å, the anions apart, and each hydrogen on an anion near its face. That potential, with D3's dispersion, laid the sheet on the film and set the stack's height. Then r²SCAN+rVV10 relaxed its atoms for up to about eight steps at Γ, and r²SCAN at one other k-point lined up the sheet and the film's middle by the potentials at their atoms. The insulator's edges are medians over 6 cells of the glass alone, which PET-MAD quenched and r²SCAN relaxed. They are from PBE0 with 1/ε∞ of exact exchange, in one snapshot of PET-MAD's zero-point and 300 K vibrations. The sheet is cut from the 2H crystal, as r²SCAN+rVV10 relaxes that. Its edges are the free sheet's in HSE06, each moved as spin–orbit coupling moves r²SCAN's. The code is our DFT code, but for the crystal, the spin–orbit shifts and the glass's ε∞, which are VASP's.", "check_against_measurements": {"summary": "This method failed its check, against 20 barriers for holes by photoemission on MoS₂ and WS₂ of one or more layers. A change of insulator was 1.31 eV off (root mean square), where 0.5 was allowed and predicting no change gives 1.28. The values were 1.0 eV off, and the worst, one each of TiO₂ and ZnO, 2.5 eV. Three changes of channel on silica were 0.95 eV off, against 0.57. Six conduction edges by internal photoemission were from 0.4 eV too low to 1.4 eV too high. These figures are from before hydrogen was tethered to the anions in the melt. The channel's gap, which the barrier for electrons subtracts, is unchecked, as are the density, the permittivity and the bonds.", "properties": {}}, "caveats": ["The barriers rest on the dipoles of the film's faces, which the potential and the assumed amount of hydrogen set, and the standard errors leave that out. The potential feels no long-range field, and nothing keeps a film unpolarised. So a stack's barriers are for the film's middle, between faces whose own can differ by 2 eV. An insulator that is grown on a sheet may meet it quite differently, and its screening of the sheet's gap isn't included.", "A stack has a gap if r²SCAN gives it over 0.3 eV at its one k-point. The others are averaged in, and the mean is unsound if they are the majority.", "By our own rule, a cell is partly crystallised if its cations' strongest Bragg peak is over half a perfect crystal's. Glassy ones have 0.15 to 0.4 of it, and some lie between.", "The hybrid's gaps of these glasses can miss those of real films by about 2 eV either way. Silica's is 9.9 eV against a measured 8.9 (Afanas'ev and Stesmans, 2000).", "The quick quench leaves defects in some films, such as molecules of water, or silicon with under four anions."], "this_stack": {"electron_barrier_ev": 2.67, "hole_barrier_ev": 2.139, "r2scan_gap_at_one_k_point_ev": 0.044}, "mean_of_all_stacks": {"electron_barrier_ev": 2.355, "hole_barrier_ev": 2.454, "percent_with_a_gap": 62.5}, "partly_crystallised": false, "strongest_bragg_peak_of_the_cations": 0.198, "closest_pair_across_without_hydrogen": {"atoms": "S–B", "angstrom": 3.14}, "hydrogens_on_no_anion": 0, "oxygens_with_two_or_more_hydrogens": 0, "quench_ps": 14.4, "structure_from_learned_potential": {"lattice_angstrom": [[10.97, 0.0, 0.0], [-5.485, 9.5, 0.0], [0.0, 0.0, 29.181]], "sites_fractional": [["W", 0.16, 0.6503, 0.0552], ["S", 0.8266, 0.3181, 0.0021], ["S", 0.827, 0.3176, 0.1095], ["W", 0.3274, 0.9847, 0.0546], ["S", 0.9925, 0.6506, 0.0022], ["S", 0.9946, 0.651, 0.1091], ["W", 0.1604, 0.1521, 0.0547], ["S", 0.8246, 0.8163, 0.0034], ["S", 0.8277, 0.8192, 0.1101], ["W", 0.3264, 0.484, 0.0557], ["S", 0.9921, 0.1507, 0.0017], ["S", 0.9954, 0.1521, 0.1086], ["W", 0.4937, 0.818, 0.0555], ["S", 0.1603, 0.484, 0.0017], ["S", 0.1598, 0.4848, 0.1092], ["W", 0.493, 0.3177, 0.0557], ["S", 0.1559, 0.9801, 0.0024], ["S", 0.1617, 0.9863, 0.1079], ["W", 0.6594, 0.6505, 0.0567], ["S", 0.3277, 0.319, 0.0018], ["S", 0.3258, 0.3171, 0.1091], ["W", 0.8269, 0.9849, 0.056], ["S", 0.4942, 0.6508, 0.0025], ["S", 0.4922, 0.6516, 0.1097], ["W", 0.6599, 0.1515, 0.0557], ["S", 0.327, 0.817, 0.0015], ["S", 0.3259, 0.8182, 0.1081], ["W", 0.8264, 0.4839, 0.056], ["S", 0.4938, 0.1521, 0.0016], ["S", 0.492, 0.1501, 0.109], ["W", 0.9919, 0.8163, 0.0562], ["S", 0.6601, 0.4852, 0.0026], ["S", 0.6597, 0.4836, 0.1098], ["W", 0.9936, 0.318, 0.0555], ["S", 0.661, 0.9851, 0.0022], ["S", 0.6598, 0.9851, 0.1093], ["N", 0.6421, 0.6895, 0.4461], ["O", 0.4554, 0.7335, 0.8173], ["O", 0.8136, 0.6743, 0.8135], ["B", 0.9259, 0.6502, 0.8162], ["O", 0.074, 0.0513, 0.2251], ["B", 0.9285, 0.9279, 0.4744], ["N", 0.4642, 0.3938, 0.422], ["B", 0.8215, 0.7933, 0.7979], ["B", 0.0379, 0.2835, 0.5419], ["O", 0.4961, 0.5444, 0.8047], ["B", 0.7656, 0.0365, 0.2348], ["B", 0.5336, 0.6932, 0.6621], ["O", 0.0357, 0.0351, 0.6209], ["N", 0.6709, 0.5496, 0.5698], ["B", 0.5836, 0.1521, 0.4314], ["O", 0.8066, 0.6218, 0.6295], ["O", 0.0521, 0.0415, 0.459], ["N", 0.5111, 0.8673, 0.5124], ["B", 0.1922, 0.7536, 0.8175], ["B", 0.7722, 0.2336, 0.2558], ["O", 0.6464, 0.8665, 0.5804], ["O", 0.4157, 0.6739, 0.4596], ["B", 0.3975, 0.7767, 0.4795], ["O", 0.8998, 0.1269, 0.3743], ["B", 0.5405, 0.683, 0.8042], ["N", 0.042, 0.3244, 0.7322], ["O", 0.2123, 0.2831, 0.4506], ["B", 0.3632, 0.6236, 0.2597], ["B", 0.5806, 0.5522, 0.5352], ["B", 0.4552, 0.461, 0.3797], ["N", 0.3842, 0.0299, 0.5932], ["N", 0.1179, 0.3257, 0.3063], ["B", 0.0834, 0.9052, 0.7998], ["B", 0.1418, 0.5587, 0.2209], ["O", 0.5113, 0.4424, 0.5037], ["O", 0.1733, 0.6049, 0.6171], ["B", 0.1375, 0.3131, 0.7598], ["B", 0.8553, 0.0908, 0.4992], ["B", 0.5346, 0.6737, 0.4768], ["B", 0.0197, 0.1361, 0.2187], ["N", 0.2255, 0.1278, 0.9126], ["O", 0.5728, 0.6151, 0.6356], ["O", 0.8698, 0.2338, 0.2856], ["B", 0.7638, 0.6686, 0.4584], ["N", 0.1441, 0.8493, 0.569], ["O", 0.8552, 0.0719, 0.7922], ["O", 0.2109, 0.5188, 0.3614], ["O", 0.8816, 0.0894, 0.2071], ["O", 0.6873, 0.1047, 0.2353], ["B", 0.3482, 0.0121, 0.806], ["O", 0.0001, 0.4625, 0.2178], ["O", 0.1441, 0.6835, 0.3391], ["B", 0.497, 0.0454, 0.6104], ["B", 0.692, 0.9869, 0.6055], ["B", 0.507, 0.6687, 0.3272], ["N", 0.693, 0.2774, 0.451], ["B", 0.7475, 0.0052, 0.8239], ["N", 0.6852, 0.7837, 0.7848], ["O", 0.7806, 0.9616, 0.8651], ["B", 0.7639, 0.1503, 0.6483], ["O", 0.9845, 0.442, 0.3298], ["O", 0.699, 0.5929, 0.273], ["B", 0.611, 0.7131, 0.3994], ["B", 0.2511, 0.9901, 0.5759], ["N", 0.6053, 0.9907, 0.8182], ["N", 0.5428, 0.6042, 0.3649], ["O", 0.6256, 0.8426, 0.3885], ["B", 0.8811, 0.4708, 0.2281], ["N", 0.8991, 0.9372, 0.3199], ["B", 0.3106, 0.3289, 0.4175], ["B", 0.816, 0.6638, 0.2462], ["B", 0.9438, 0.4667, 0.5404], ["N", 0.6155, 0.7776, 0.6982], ["B", 0.6756, 0.6022, 0.6162], ["O", 0.8303, 0.9541, 0.4947], ["O", 0.5223, 0.0383, 0.461], ["N", 0.484, 0.1359, 0.808], ["N", 0.1143, 0.1758, 0.7782], ["O", 0.2222, 0.0992, 0.564], ["B", 0.0119, 0.9069, 0.2232], ["N", 0.1596, 0.6162, 0.83], ["B", 0.3325, 0.7972, 0.2211], ["O", 0.0845, 0.855, 0.2014], ["B", 0.0745, 0.3085, 0.8682], ["N", 0.306, 0.3637, 0.3688], ["N", 0.0641, 0.2087, 0.5774], ["B", 0.3794, 0.4217, 0.7899], ["B", 0.5589, 0.45, 0.4598], ["B", 0.8331, 0.8902, 0.2753], ["O", 0.6338, 0.3918, 0.8086], ["N", 0.3776, 0.2892, 0.7932], ["N", 0.8831, 0.5992, 0.2228], ["O", 0.2739, 0.4906, 0.5957], ["N", 0.7382, 0.116, 0.5041], ["B", 0.0515, 0.7209, 0.5687], ["N", 0.2195, 0.3576, 0.8834], ["B", 0.2383, 0.1637, 0.7889], ["O", 0.416, 0.76, 0.2458], ["B", 0.8918, 0.0368, 0.348], ["N", 0.7195, 0.5218, 0.4578], ["B", 0.1128, 0.5483, 0.3448], ["B", 0.2984, 0.6015, 0.6252], ["B", 0.9861, 0.8005, 0.4224], ["B", 0.5907, 0.0084, 0.4949], ["N", 0.0229, 0.1593, 0.8802], ["N", 0.817, 0.2494, 0.6816], ["N", 0.3365, 0.874, 0.813], ["B", 0.9301, 0.2885, 0.7079], ["B", 0.9623, 0.8649, 0.3438], ["N", 0.8786, 0.8164, 0.2447], ["B", 0.5551, 0.833, 0.347], ["N", 0.937, 0.584, 0.5644], ["N", 0.7373, 0.2497, 0.8295], ["B", 0.9146, 0.0191, 0.8832], ["B", 0.1042, 0.0097, 0.9174], ["O", 0.9133, 0.8233, 0.3868], ["N", 0.9986, 0.2104, 0.4965], ["O", 0.4061, 0.6846, 0.6524], ["N", 0.998, 0.3641, 0.8494], ["B", 0.123, 0.1154, 0.5843], ["N", 0.2303, 0.5152, 0.2437], ["B", 0.02, 0.4967, 0.8346], ["B", 0.2132, 0.4002, 0.3451], ["B", 0.811, 0.577, 0.5844], ["B", 0.9744, 0.0593, 0.7868], ["N", 0.9615, 0.9291, 0.907], ["O", 0.2696, 0.4291, 0.7711], ["B", 0.7629, 0.4216, 0.4687], ["O", 0.1989, 0.696, 0.2078], ["B", 0.1066, 0.7719, 0.358], ["B", 0.0894, 0.1798, 0.4686], ["B", 0.5023, 0.276, 0.8038], ["N", 0.0393, 0.4157, 0.555], ["B", 0.2478, 0.8228, 0.4259], ["N", 0.0681, 0.7705, 0.8108], ["O", 0.524, 0.9371, 0.3389], ["B", 0.7683, 0.2548, 0.4882], ["B", 0.1488, 0.494, 0.5878], ["N", 0.1058, 0.7889, 0.4085], ["O", 0.3776, 0.9334, 0.2106], ["N", 0.8289, 0.0768, 0.6236], ["O", 0.2812, 0.7875, 0.4667], ["O", 0.7648, 0.3503, 0.2445], ["B", 0.5731, 0.8014, 0.5419], ["O", 0.0625, 0.8389, 0.3273], ["N", 0.6207, 0.0576, 0.6248], ["B", 0.1726, 0.2127, 0.8944], ["B", 0.4731, 0.9846, 0.3733], ["O", 0.3483, 0.8891, 0.3927], ["B", 0.6122, 0.1288, 0.8189], ["O", 0.4315, 0.5871, 0.2914], ["B", 0.9858, 0.33, 0.3092], ["O", 0.7352, 0.9288, 0.2641], ["B", 0.1584, 0.3672, 0.2582], ["N", 0.9069, 0.7882, 0.4648], ["B", 0.4687, 0.8677, 0.8163], ["N", 0.5547, 0.6686, 0.526], ["N", 0.2231, 0.0257, 0.7972], ["B", 0.7528, 0.3818, 0.8213], ["O", 0.11, 0.2765, 0.2228], ["N", 0.8506, 0.4001, 0.503], ["N", 0.8962, 0.5108, 0.8244], ["N", 0.9575, 0.9189, 0.7928], ["B", 0.9658, 0.1092, 0.6117], ["B", 0.6603, 0.7922, 0.7388], ["O", 0.5448, 0.1237, 0.3863], ["H", 0.4731, 0.9966, 0.2207], ["H", 0.6614, 0.4927, 0.2733], ["H", 0.1793, 0.9232, 0.1925], ["H", 0.9729, 0.6717, 0.207], ["H", 0.8858, 0.2901, 0.8433], ["H", 0.8975, 0.8268, 0.914], ["H", 0.3107, 0.4488, 0.8852], ["H", 0.2404, 0.5975, 0.8324]]}, "structure_after_r2scan": {"lattice_angstrom": [[10.97, 0.0, 0.0], [-5.485, 9.5, 0.0], [0.0, 0.0, 29.181]], "sites_fractional": [["W", 0.2231, 0.6305, 0.0488], ["S", 0.89, 0.2973, 0.9954], ["S", 0.889, 0.2968, 0.1031], ["W", 0.3902, 0.9639, 0.0485], ["S", 0.0559, 0.6304, 0.9952], ["S", 0.0569, 0.6307, 0.1027], ["W", 0.2236, 0.1312, 0.0487], ["S", 0.8893, 0.7968, 0.9959], ["S", 0.8902, 0.7971, 0.1034], ["W", 0.3897, 0.4637, 0.0492], ["S", 0.0553, 0.1309, 0.9959], ["S", 0.0579, 0.131, 0.1029], ["W", 0.5567, 0.7972, 0.0488], ["S", 0.2226, 0.4633, 0.9954], ["S", 0.2234, 0.4646, 0.1031], ["W", 0.5563, 0.2973, 0.049], ["S", 0.2225, 0.9636, 0.995], ["S", 0.2246, 0.9649, 0.1022], ["W", 0.7229, 0.6302, 0.0495], ["S", 0.3899, 0.2977, 0.995], ["S", 0.3897, 0.297, 0.1028], ["W", 0.8897, 0.9638, 0.0496], ["S", 0.5567, 0.63, 0.9954], ["S", 0.556, 0.6308, 0.103], ["W", 0.7231, 0.1305, 0.0491], ["S", 0.3899, 0.7968, 0.9948], ["S", 0.39, 0.7973, 0.1021], ["W", 0.8896, 0.4637, 0.0492], ["S", 0.5572, 0.1311, 0.995], ["S", 0.5559, 0.1301, 0.1027], ["W", 0.0566, 0.7972, 0.0492], ["S", 0.7232, 0.4642, 0.9954], ["S", 0.7226, 0.4632, 0.1031], ["W", 0.0562, 0.2976, 0.0495], ["S", 0.7241, 0.9643, 0.9953], ["S", 0.7224, 0.9635, 0.103], ["N", 0.6013, 0.6847, 0.4617], ["O", 0.454, 0.7716, 0.8045], ["O", 0.8149, 0.7111, 0.7979], ["B", 0.9285, 0.6898, 0.8014], ["O", 0.099, 0.0298, 0.2403], ["B", 0.891, 0.9289, 0.4844], ["N", 0.4371, 0.386, 0.4363], ["B", 0.824, 0.8327, 0.7843], ["B", 0.0098, 0.2871, 0.5502], ["O", 0.5023, 0.586, 0.7941], ["B", 0.8038, 0.0185, 0.2246], ["B", 0.5113, 0.7186, 0.6662], ["O", 0.0057, 0.0376, 0.6297], ["N", 0.6398, 0.553, 0.5833], ["B", 0.5495, 0.1511, 0.4432], ["O", 0.781, 0.6317, 0.6419], ["O", 0.0127, 0.0404, 0.4668], ["N", 0.4785, 0.8677, 0.5244], ["B", 0.1921, 0.791, 0.8036], ["B", 0.8046, 0.2199, 0.2395], ["O", 0.6182, 0.8724, 0.5923], ["O", 0.3726, 0.6656, 0.4751], ["B", 0.3608, 0.7746, 0.4928], ["O", 0.8335, 0.0703, 0.3565], ["B", 0.5432, 0.7244, 0.793], ["N", 0.0424, 0.3722, 0.7272], ["O", 0.1799, 0.2786, 0.458], ["B", 0.3766, 0.6166, 0.2656], ["B", 0.5437, 0.5507, 0.5498], ["B", 0.435, 0.4498, 0.3925], ["N", 0.3543, 0.0325, 0.6023], ["N", 0.1258, 0.325, 0.3088], ["B", 0.0848, 0.9444, 0.7857], ["B", 0.1762, 0.543, 0.2148], ["O", 0.4737, 0.4392, 0.5187], ["O", 0.1359, 0.6014, 0.6288], ["B", 0.1413, 0.3567, 0.7528], ["B", 0.8233, 0.0937, 0.51], ["B", 0.4928, 0.6678, 0.4919], ["B", 0.0605, 0.1216, 0.2249], ["N", 0.2124, 0.147, 0.8989], ["O", 0.5463, 0.6223, 0.6501], ["O", 0.8938, 0.2303, 0.2738], ["B", 0.7255, 0.6676, 0.4732], ["N", 0.1153, 0.8452, 0.581], ["O", 0.8571, 0.1128, 0.7806], ["O", 0.1521, 0.4499, 0.3797], ["O", 0.9331, 0.0799, 0.2038], ["O", 0.7264, 0.087, 0.2207], ["B", 0.3472, 0.0493, 0.7925], ["O", 0.038, 0.4465, 0.2054], ["O", 0.098, 0.6251, 0.3717], ["B", 0.4715, 0.0565, 0.6189], ["B", 0.6665, 0.9953, 0.6155], ["B", 0.4859, 0.6617, 0.3411], ["N", 0.6599, 0.2783, 0.4622], ["B", 0.7438, 0.0396, 0.8102], ["N", 0.6885, 0.8288, 0.7753], ["O", 0.7705, 0.0027, 0.8531], ["B", 0.7435, 0.1704, 0.6522], ["O", 0.9607, 0.406, 0.3314], ["O", 0.7149, 0.553, 0.2564], ["B", 0.5709, 0.7053, 0.4151], ["B", 0.2189, 0.9879, 0.5853], ["N", 0.6043, 0.0288, 0.8019], ["N", 0.5164, 0.5975, 0.3797], ["O", 0.5758, 0.831, 0.4044], ["B", 0.9185, 0.4561, 0.2136], ["N", 0.8491, 0.8611, 0.3193], ["B", 0.2854, 0.3178, 0.4274], ["B", 0.8437, 0.6369, 0.2368], ["B", 0.9102, 0.4656, 0.5522], ["N", 0.6053, 0.8394, 0.6913], ["B", 0.6483, 0.6101, 0.6292], ["O", 0.7967, 0.9569, 0.5065], ["O", 0.4876, 0.0396, 0.4737], ["N", 0.4841, 0.1744, 0.794], ["N", 0.1165, 0.2183, 0.7686], ["O", 0.1877, 0.0931, 0.5714], ["B", 0.0411, 0.8897, 0.2277], ["N", 0.1597, 0.6528, 0.8173], ["B", 0.3623, 0.7842, 0.2177], ["O", 0.1224, 0.8544, 0.2025], ["B", 0.0702, 0.3437, 0.862], ["N", 0.2932, 0.344, 0.3771], ["N", 0.0397, 0.2127, 0.5851], ["B", 0.3841, 0.4637, 0.7803], ["B", 0.5246, 0.4472, 0.4753], ["B", 0.8333, 0.8459, 0.2698], ["O", 0.6348, 0.431, 0.7981], ["N", 0.3796, 0.3296, 0.7831], ["N", 0.9241, 0.5868, 0.2132], ["O", 0.2377, 0.486, 0.6086], ["N", 0.7058, 0.1173, 0.5153], ["B", 0.0217, 0.7157, 0.5825], ["N", 0.2145, 0.3865, 0.8742], ["B", 0.2405, 0.2041, 0.7779], ["O", 0.4332, 0.7521, 0.25], ["B", 0.8345, 0.9693, 0.3397], ["N", 0.6848, 0.5222, 0.4735], ["B", 0.0664, 0.4933, 0.361], ["B", 0.2637, 0.6017, 0.6359], ["B", 0.9421, 0.7918, 0.4341], ["B", 0.5574, 0.0085, 0.5067], ["N", 0.0117, 0.1941, 0.8743], ["N", 0.8024, 0.2796, 0.683], ["N", 0.3357, 0.9118, 0.7992], ["B", 0.9229, 0.3293, 0.7059], ["B", 0.8989, 0.7958, 0.3519], ["N", 0.9022, 0.7877, 0.2422], ["B", 0.511, 0.8209, 0.3625], ["N", 0.9033, 0.5819, 0.5771], ["N", 0.7307, 0.2889, 0.8159], ["B", 0.9021, 0.0531, 0.872], ["B", 0.0886, 0.0325, 0.8978], ["O", 0.8707, 0.8076, 0.3965], ["N", 0.9671, 0.2137, 0.5051], ["O", 0.3762, 0.695, 0.6593], ["N", 0.9953, 0.4065, 0.8448], ["B", 0.0923, 0.1144, 0.5923], ["N", 0.2547, 0.5041, 0.245], ["B", 0.0208, 0.5357, 0.8238], ["B", 0.1932, 0.3718, 0.3536], ["B", 0.7794, 0.5811, 0.597], ["B", 0.9755, 0.0988, 0.7753], ["N", 0.9455, 0.9534, 0.8906], ["O", 0.2734, 0.4722, 0.7624], ["B", 0.7279, 0.4206, 0.4815], ["O", 0.2365, 0.68, 0.2], ["B", 0.041, 0.7082, 0.3778], ["B", 0.056, 0.1797, 0.4767], ["B", 0.5024, 0.3145, 0.7923], ["N", 0.0061, 0.4145, 0.5661], ["B", 0.2037, 0.8173, 0.4398], ["N", 0.0696, 0.8091, 0.7966], ["O", 0.4663, 0.9137, 0.3539], ["B", 0.735, 0.2549, 0.4995], ["B", 0.1129, 0.4895, 0.6], ["N", 0.0564, 0.769, 0.4235], ["O", 0.4121, 0.919, 0.2036], ["N", 0.806, 0.0917, 0.6312], ["O", 0.2455, 0.7861, 0.4798], ["O", 0.7957, 0.332, 0.2235], ["B", 0.5393, 0.8023, 0.5547], ["O", 0.9719, 0.7291, 0.3417], ["N", 0.5992, 0.0754, 0.6316], ["B", 0.1623, 0.2396, 0.8855], ["B", 0.4273, 0.9767, 0.3875], ["O", 0.2985, 0.8969, 0.4068], ["B", 0.6101, 0.1634, 0.8027], ["O", 0.4323, 0.5844, 0.3026], ["B", 0.9877, 0.3163, 0.3061], ["O", 0.7571, 0.9029, 0.2516], ["B", 0.1835, 0.3582, 0.2621], ["N", 0.8678, 0.7894, 0.4764], ["B", 0.4665, 0.9052, 0.8019], ["N", 0.5148, 0.6653, 0.5412], ["N", 0.2244, 0.0657, 0.7843], ["B", 0.7579, 0.4268, 0.8079], ["O", 0.1533, 0.2614, 0.2292], ["N", 0.8175, 0.3996, 0.5149], ["N", 0.8989, 0.5497, 0.811], ["N", 0.9593, 0.9588, 0.7794], ["B", 0.9418, 0.1171, 0.6197], ["B", 0.6598, 0.8475, 0.7306], ["O", 0.5111, 0.1173, 0.3983], ["H", 0.5073, 0.9819, 0.2142], ["H", 0.6831, 0.4542, 0.2533], ["H", 0.2195, 0.9263, 0.1983], ["H", 0.0184, 0.6658, 0.202], ["H", 0.8881, 0.3348, 0.8439], ["H", 0.8827, 0.8482, 0.8912], ["H", 0.3068, 0.4765, 0.8768], ["H", 0.2415, 0.6359, 0.8211]]}, "definitions": "The barrier for holes is the channel's valence edge less the insulator's, and that for electrons is the insulator's conduction edge less the channel's. By our own rule, the glass's valence edge passes over one filled level for every 20 anions, which in oxides usually puts it 0.2 to 0.7 eV under the highest, and with nitrogen can put it further. Its conduction edge passes over up to as many empty levels that are spread over fewer than ten atoms.", "run_times": ["r²SCAN and HSE06 on the channel in our DFT code, 2 runs (3 to 12 atoms): 22 to 28 s each on 16 vCPUs (AMD EPYC, Intel Xeon).", "melt, quench and vibrations of the glass with PET-MAD, 6 runs (143 atoms): 3,389 to 4,560 s each on 4 vCPUs (AMD EPYC).", "r²SCAN relaxation of the glass in our DFT code, 6 runs (143 atoms): 222 to 706 s each on 16 vCPUs (AMD EPYC).", "levels of the glass in our DFT code, once with HSE06 and twice with dielectric-dependent PBE0, 6 runs (143 atoms): 237 to 457 s each on 16 vCPUs (AMD EPYC, Intel Xeon).", "melt and quench of the film with PET-MAD, 16 runs (174 atoms): 1,191 to 3,802 s each on 4 vCPUs (AMD EPYC, Intel Xeon).", "relaxation of the sheet on the film with PET-MAD and D3, 16 runs (210 atoms): 469 to 1,260 s each on 4 vCPUs (AMD EPYC).", "r²SCAN+rVV10 relaxation of the stack in our DFT code, 16 runs (210 atoms): 71 to 200 s each on 16 vCPUs (AMD EPYC, Intel Xeon)."]}